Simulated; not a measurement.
{"formula": "ZnPdPt2O6", "space_group": "Cmmm", "property": "Raman spectrum", "method": {"name": "harmonic modes at Γ, from force constants, Born charges and Raman tensors by perturbation theory in r²SCAN, with Placzek's formula for a powder's areas at 532 nm and 300 K, off resonance", "program": "The DFT code, with our own scripts for the modes, their symmetries and their areas", "known_error": "In our tests on 40 insulators, half of 110 measured Raman lines were met within 1.4%, and nine in ten within 7%; the line of largest area was the one that is measured strongest in 8 of 10 crystals (whose spectra we took from memory), and no efficiency was set against a measured one."}, "notes": ["Strongest means of largest area. Widths aren't calculated, and a narrow line may stand taller.", "Only a few kinds of bond are examined in naming a mode's motion, so it may also stretch others.", "The values leave out spin–orbit coupling.", "The remaining notes are on the crystal's structure and ground state.", "The gap of an oxide of Zn, Cd, In or tetravalent Sn in r²SCAN is often half the real one."], "caution": "Some of these results are doubtful; see the notes after them.", "structure": {"cell": {"a": 7.097, "b": 9.95, "c": 3.156}, "sites": [["Zn", "2a", 0, 0, 0], ["Pd", "2b", 0.5, 0, 0], ["Pt", "4f", 0.25, 0.25, 0.5], ["O", "4j", 0, 0.1494, 0.5], ["O", "8p", 0.2108, 0.3719, 0]], "relaxed_in": "r²SCAN", "starting_structure": "a calculated one, made by putting other elements into a structure from the Materials Project or the Crystallography Open Database and relaxing it with the learned potential PET-OMat"}, "values": {"lines_allowed_by_symmetry": 9, "strongest_line_cm-1": 725, "strongest_line_percent_of_area": 21, "strongest_line_efficiency_1e-9_per_cm_per_sr": 1300, "total_efficiency_1e-9_per_cm_per_sr": 6100, "lines": [{"frequency_cm-1": 284, "symmetry": "B3g", "area_percent_of_strongest": 19, "kinetic_energy_and_motion": "O 100%"}, {"frequency_cm-1": 296, "symmetry": "B1g", "area_percent_of_strongest": 47, "kinetic_energy_and_motion": "O 100%"}, {"frequency_cm-1": 366, "symmetry": "Ag", "area_percent_of_strongest": 39, "kinetic_energy_and_motion": "O 100%"}, {"frequency_cm-1": 488, "symmetry": "Ag", "area_percent_of_strongest": 56, "kinetic_energy_and_motion": "O 100%"}, {"frequency_cm-1": 560, "symmetry": "B3g", "area_percent_of_strongest": 77, "kinetic_energy_and_motion": "O 100%; stretches Pt–O"}, {"frequency_cm-1": 572, "symmetry": "B2g", "area_percent_of_strongest": 15, "kinetic_energy_and_motion": "O 100%; stretches Pt–O"}, {"frequency_cm-1": 631, "symmetry": "B1g", "area_percent_of_strongest": 19, "kinetic_energy_and_motion": "O 100%; stretches Pt–O"}, {"frequency_cm-1": 692, "symmetry": "B1g", "area_percent_of_strongest": 100, "kinetic_energy_and_motion": "O 100%; stretches Pd–O and Pt–O"}, {"frequency_cm-1": 725, "symmetry": "Ag", "area_percent_of_strongest": 100, "kinetic_energy_and_motion": "O 100%; stretches Pd–O and Pt–O"}], "optical_modes_by_where_symmetry_allows_them": {"Raman": "3Ag + 3B1g + B2g + 2B3g", "infrared": "4B1u + 6B2u + 6B3u", "neither Raman nor infrared": "2Au"}, "mean_electronic_permittivity": 9.06}, "ground_state": {"method": "r²SCAN", "program": "dft", "energy_above_hull_meV_per_atom": 0, "magnetic_order": "none"}, "notes_on_the_results": {"notes": ["The line at 692 cm⁻¹ is 100% as strong as the strongest, so a small error could make them change places.", "In the vibration at 725 cm⁻¹, with the largest move of an atom taken as 0.1 Å, the first-order changes of length include +0.09 Å for Pd–O (1.97 Å long) and −0.06 to 0.00 Å for Pt–O (2.01 to 2.04 Å long, and changing most at 2.01).", "For the three strongest lines, the sites with at least 15% of the kinetic energy are: O2 (100%) in the Ag line at 725 cm⁻¹; O2 (93%) in the B1g line at 692 cm⁻¹; O2 (99%) in the B3g line at 560 cm⁻¹. An element's sites are numbered in the structure's order.", "With a least direct gap of only 1.02 eV in r²SCAN, the Raman strengths are rough, and in our test a gap of 1.2 eV gave ZnO the wrong strongest line. They grow fast as a gap narrows, so any error in the gap shows in them, and a laser of 2.33 eV that is near the real gap, or above it, gives other strengths, by resonance.", "A separate calculation of its harmonic spectrum, by frozen waves, found no imaginary mode at its own wavevectors."]}, "run_times": {"this_property": ["r²SCAN DFPT Γ-point phonons, permittivity and Born charges with their ground state (10 atoms, 240 k-points, further k-points of its own for the field's response): 52 s on 16 vCPUs (AMD EPYC).", "r²SCAN DFPT Raman tensors and χ⁽²⁾ with their ground state (10 atoms, 112 k-points, 396-point k-mesh for the density and further k-points of its own for the field's response): 1.7 min on 16 vCPUs (Intel Xeon).", "Together these used 41 vCPU-minutes."]}}